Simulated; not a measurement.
{"formula": "GdB3O6", "space_group": "C2/c", "property": "lattice thermal conductivity", "of": {"temperature_K": 300}, "method": {"name": "the phonons' Boltzmann equation with three-phonon, four-phonon and isotope scattering but none by spins, and wave-like tunnelling between branches, on forces from r²SCAN", "program": "The DFT code, phono3py 4.13 and FourPhonon 1.3, with our own scripts for the force constants", "known_error": "In our test of r²SCAN near 300 K on 44 crystals that are bonded in three dimensions, it lay typically 13% above single crystals' measured values and 50% above polycrystals', and one in ten was off by a factor of 2. None of those was a metal or a magnet, or held hydrogen."}, "notes": ["The conductivity is a mean over directions, for the perfect lattice as it is at 0 K, whether or not that survives to this temperature.", "The force constants were fitted to the forces in 70 randomly displaced supercells, with Born charges found by perturbation theory with PBEsol, on the crystal as relaxed in that.", "The forces are those of the ferromagnetic state that was calculated, at 0 K. Heat that the spins carry is left out, and so is their scattering of phonons. That scattering would lower the lattice's part, above all where the spins are disordered. In our test at 300 K, MnF₂, MnO and MnTe, and NiO and Fe₂O₃ with a U, came out at 0.7 to 1.4 times their measured conductivities, but Cr₂O₃ at 3.4 times.", "The strongest bonds set the cubic forces' share, which says little of a loosely held atom.", "The carriers' medians are weighted by the heat that each mode carries, and that of the free path needn't be the product of the other two. These medians follow whichever modes still carry the heat, so more scattering can raise them.", "The carriers' speed along a direction is only its part that way, and the figures that name no direction are of the mean.", "Branches are counted from the lowest at each wavevector.", "The phonons' mesh has 350 wavevectors, and a listed mode's share of the heat is that of all its equivalent wavevectors together. The modes nearest Γ also stand for the longer waves that the mesh misses, so their shares, and those of the lowest frequencies, depend on the mesh.", "Tunnelling between branches is in the conductivity, and is left out of the shares of the heat and of the medians.", "An element's sites are numbered in the order in which the structure lists them.", "The heat capacity and the diffusivity too are the vibrations' alone.", "Wavevectors q are in the reciprocal axes of the conventional cell.", "The remaining notes are on the crystal's structure and ground state.", "The gap in r²SCAN is typically 20 to 30% too narrow, by our tests.", "r²SCAN can choose the wrong magnetic order, or give one to a crystal that really has none."], "caution": "Some of these results are doubtful; see the notes after them.", "structure": {"cell": {"a": 9.686, "b": 8.031, "c": 6.251, "beta": 126.31}, "sites": [["Gd", "4e", 0, 0.2021, 0.25], ["B", "4e", 0, 0.7794, 0.25], ["B", "8f", 0.2255, 0.4354, 0.0879], ["O", "8f", 0.1014, 0.3136, -0.0048], ["O", "8f", 0.1048, 0.1106, 0.7079], ["O", "8f", 0.2009, 0.408, 0.5046]], "relaxed_in": "r²SCAN", "starting_structure": "a measured one from the Crystallography Open Database"}, "values": {"conductivity_W_per_m_K": 4.1, "conductivity_by_axis_W_per_m_K": {"a": 5.3, "b": 2.1, "c": 2.7}, "principal_conductivities_W_per_m_K": [2.1, 2.7, 7.6], "isotopically_pure_conductivity_W_per_m_K": 4.2, "conductivity_in_100_nm_grains_W_per_m_K": 3.6, "conductivity_by_axis_within_one_100_nm_grain_W_per_m_K": {"a": 4.6, "b": 1.9, "c": 2.2}, "frequency_below_which_heat_is_carried_in_100_nm_grains_cm-1": {"50%": 125, "90%": 669}, "percent_of_heat_by_the_lowest_three_branches_in_100_nm_grains": 46, "lattice_thermal_diffusivity_mm2_per_s": 1.7, "isochoric_heat_capacity_MJ_per_m3_K": 2.4, "heat_carriers": {"median_free_path_nm": 4.6, "median_speed_km_per_s": 3.3, "median_lifetime_ps": 2.2, "percent_of_heat_capacity_that_carries_half_the_heat": 3.7}, "heat_carriers_along_the_best_direction": {"median_speed_km_per_s": 2.9, "median_lifetime_ps": 1.2, "percent_of_heat_capacity_that_carries_half_the_heat": 4.7}, "heat_carriers_along_the_worst_direction": {"median_speed_km_per_s": 2.0, "median_lifetime_ps": 3.2, "percent_of_heat_capacity_that_carries_half_the_heat": 0.62}, "frequency_below_which_heat_is_carried_cm-1": {"50%": 95, "90%": 654}, "percent_of_heat_by_frequency_cm-1": {"0 to 100": 51, "100 to 200": 12, "200 to 300": 7, "300 to 400": 4, "400 to 500": 6, "500 to 600": 4, "600 to 700": 8, "700 to 800": 3, "over 800": 5}, "percent_of_heat_by_branch": {"1": 18, "2": 20, "3": 15, "4": 2, "5": 2, "6": 1, "7 to 60": 42}, "modes_that_carry_the_most_heat": [{"branch": 3, "at": "q = (1/5, 0, 0)", "equivalent_wavevectors": 2, "frequency_cm-1": 67, "speed_km_per_s": 6.8, "lifetime_ps": 8.8, "percent_of_heat": 2.5}, {"branch": 3, "at": "q = (0, 0, 1/7)", "equivalent_wavevectors": 2, "frequency_cm-1": 64, "speed_km_per_s": 6.6, "lifetime_ps": 8.8, "percent_of_heat": 2.3}, {"branch": 2, "at": "q = (0, 0, 1/7)", "equivalent_wavevectors": 2, "frequency_cm-1": 42, "speed_km_per_s": 4.9, "lifetime_ps": 15, "percent_of_heat": 2.2}, {"branch": 3, "at": "q = (1/5, 0, −1/7)", "equivalent_wavevectors": 2, "frequency_cm-1": 49, "speed_km_per_s": 5.7, "lifetime_ps": 11, "percent_of_heat": 2.1}, {"branch": 2, "at": "q = (1/5, 1/5, 0)", "equivalent_wavevectors": 4, "frequency_cm-1": 47, "speed_km_per_s": 3.5, "lifetime_ps": 14, "percent_of_heat": 1.8}, {"branch": 2, "at": "q = (1/5, 0, −1/7)", "equivalent_wavevectors": 2, "frequency_cm-1": 29, "speed_km_per_s": 3.8, "lifetime_ps": 20, "percent_of_heat": 1.7}, {"branch": 3, "at": "q = (1/5, 1/5, −1/7)", "equivalent_wavevectors": 4, "frequency_cm-1": 62, "speed_km_per_s": 5.5, "lifetime_ps": 4.8, "percent_of_heat": 1.4}, {"branch": 3, "at": "q = (0, 1/5, 0)", "equivalent_wavevectors": 2, "frequency_cm-1": 56, "speed_km_per_s": 6.1, "lifetime_ps": 6.1, "percent_of_heat": 1.4}], "heat_capacity_weighted_anharmonic_linewidth_percent_of_frequency": 2.2, "cubic_forces_at_classical_thermal_displacements_percent_of_harmonic": 12, "four_phonon_percent_of_heat_carrying_phonons_scattering": 12, "tunnelling_percent_of_conductivity": 11}, "ground_state": {"method": "r²SCAN", "program": "dft", "energy_above_hull_meV_per_atom": 2, "magnetic_order": "ferromagnetic", "kind_of_order_is_decided_in_this_method": false}, "notes_on_the_results": {"notes": ["The direction of the lowest principal value lies along b.", "The conductivity would be 15% higher without four-phonon scattering, and 1% lower in the relaxation-time approximation.", "Our own correction for the longest sound waves, which phono3py's mesh samples poorly, gives 10% of the conductivity.", "The grains' walls are taken to scatter every phonon. The conductivity in grains includes 0.47 W/(m K) of tunnelling, which was calculated again with the walls' scattering added to the modes' widths. The values by axis within one grain include tunnelling.", "Tunnelling isn't calculated again for the mean values without four-phonon scattering and with one isotope of each element, but is held at 0.47 W/(m K).", "By the fitted force constants, the lowest optical mode at Γ is 99 cm⁻¹, moving the atoms mostly along c, with 69% of its kinetic energy on Gd and 28% on O (18% on O2); and the lowest mode of the waves that double the cell, at the zone-boundary point q = (1, 0, 0), is 29 cm⁻¹, moving the atoms mostly along a, with 49% of its kinetic energy on O (23% on O2 and 16% on O3) and 46% on Gd. Under 40 cm⁻¹ the fit can be off by tens of cm⁻¹, and can hide a weak instability. A mode can be low because its atoms are heavy, so these shares needn't show which atom is held most loosely. But a separate calculation by frozen waves gave 18 cm⁻¹ for the lowest mode of the waves that double the cell. So at least one of the two calculations is off there, and the conductivity may be too.", "In its harmonic spectrum, by frozen waves, a mode at Γ or on the zone's boundary is too soft, beside the calculation's noise, to be sure of its frequency or that it's real.", "The remaining notes are on the crystal's structure and ground state.", "The magnetic order is undecided, since the lowest states are too close to rank with confidence.", "The gap depends on the order: in r²SCAN and on the same k-points, another state, with opposed spins and no net moment, has a gap that is 0.08 eV wider."]}, "run_times": {"this_property": ["Drawing of randomly displaced supercells: 2 s on 4 vCPUs (AMD EPYC).", "r²SCAN single point, 74 runs (spin-polarised): from 8 s (60 atoms, 4 k-points) to 33 s (100 atoms, 2×2×2 k-mesh) on 16 vCPUs, summing to 24 min.", "PBEsol single point (20 atoms, 45 k-points, spin-polarised): 13 s on 4 vCPUs (AMD EPYC).", "PBEsol single point (20 atoms, 6×6×6 k-mesh, spin-polarised): 12 s on 16 vCPUs (AMD EPYC).", "PBEsol relaxation (20 atoms, 45 k-points, spin-polarised, 6 steps): 9 s on 16 vCPUs (AMD EPYC).", "PBEsol single point with band energies, 3 runs (20 atoms, 6×6×6 k-mesh, spin-polarised): from 14 s (bands at 9 k-points) to 23 s (bands at 118 k-points) on 16 vCPUs, summing to 55 s.", "PBEsol DFPT permittivity and Born charges with their ground state (20 atoms, 45 k-points, further k-points of its own for the field's response, spin-polarised): 28 s on 16 vCPUs (AMD EPYC).", "phono3py and FourPhonon, phonon Boltzmann transport with three-phonon scattering and randomly sampled four-phonon processes, after a fit of force constants to given forces (20 atoms, 350 three-phonon q-points): 12 min on 16 vCPUs (AMD EPYC).", "Together these used 10 vCPU-hours."]}}